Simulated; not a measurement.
{"what": "the O 1s and Si 2p XPS lines at a defect", "defect": "a dangling bond on Si, backed by three Si", "passivant": "OH", "place": "1.4 Å into the Si from interface 1, Si(001) under nitrided SiO₂", "stack": "nitrided SiO₂ on Si(001)", "series": ["XPS lines: one dangling bond's passivants (at H133, a dangling bond on Si, backed by three Si) in a stack of nitrided SiO₂ on Si(001), by the passivant", "XPS lines: OH on the dangling bonds in a stack of nitrided SiO₂ on Si(001)"], "model": "The clean cell has 262 atoms and is 12.2 × 12.2 Å in the plane. It repeats 18 Å of Si and 12 Å of amorphous SiO₂, with no vacuum. In the plane the Si has r²SCAN's lattice constant (a = 5.444 Å). The film is one small, fully bonded network of about 2.3 g/cm³, which stands in for the glass. It has six N atoms near interface 1 and three near interface 2, but its band edges and permittivity are taken as the pure oxide's. The channel's atoms with one, two and three bonds to O or N number 4, 4 and 2 at interface 1, and 4, 6 and 1 at interface 2. The cell is one of 48 networks that were annealed by switching bonds under a model of springs, with five H atoms on chosen sorts of site. The learned potential PET-MAD relaxed the lowest, and r²SCAN chose among eight for a low energy, a clean gap, a small field in the channel and a usual density. The cell was aged until 47 anneals and pushes with PET-MAD proposed nothing that r²SCAN put 0.01 eV lower. r²SCAN then relaxed its atoms and its period. A real interface has many local structures, and this is only one.", "method": "XPS binding energies by ΔSCF in VASP 6.6.1, with plane waves to 420 eV and PAW potentials, in the screened hybrid HSE06, the meta-GGA r²SCAN and the GGA PBEsol, each self-consistent. A binding energy is the total energy with one core electron taken from one atom, less the ground state's, with the atoms held. The valence electrons relax about the hole. The hole is spherical and has no spin, and the other core electrons are frozen, so there are no multiplets, spin–orbit splittings, satellites or widths. The structures were relaxed beforehand in our DFT code's HSE06. The runs have the one k-point (¼, ¼, ¼). The electron leaves the cell, and the hole's periodic images are removed by this study's own solution of Komsa and Pasquarello's model, with the layers' calculated optical permittivities. That leaves a lone hole at its nearest interface, with the thick layer on each side going on for ever, and with any layer of under 8.5 Å between them as it is. No layer has free carriers. The defect has the lowest form that a search found near its site, from starts that were built by rule or proposed by learned potentials. It's named as it was built, and its bonds show what it became. Only a few of the added and near atoms have a hole. Most near ones were picked for a bond to an added atom or for the largest change of their potential in our DFT code, so they aren't typical. Each charge has the spin that a search for lower electronic states found in our DFT code, and keeps it with the hole. Of the charges that stayed at the defect, those given are up to three that HSE06 has lowest as the Fermi level crosses the gap of Si, with the one at its top, and the neutral one of a bare O vacancy. None under −4 was tried, and those over +4 only for some impurities and added protons. The defect's own images are removed by that model too, with static permittivities, and its cell is lined up with the clean stack at the far atoms. The PAW files are H, N, O and Si_GW. VASP's warning from BRMIX comes once, as a charged cell's run starts from neutral atoms' densities, and is harmless there. Where mixing didn't settle, a run went on by direct minimisation, and any error from FEXCP is that first try's.", "known_errors": "Against measurements, this study's HSE06 values (r²SCAN's at metals) were off on average by 0.32 eV (28.4%) in 55 shifts of atoms at interfaces or defects (with the right sign in 50 of the 51 of 0.3 eV or more), 0.33 eV (12.1%) in 16 shifts between layers (with the right sign in 16 of the 16 of 0.3 eV or more) and 0.42 eV (42% of a typical shift of 1 eV) in 38 lines counted from another element's or from a metal's Fermi level. Our marks are 25% with nine right signs in ten for each of the first two groups, and 0.5 eV for the third. By those, the first misses. Without GeO₂'s values, whose miss led us to change Ge's PAW file, the first group was 0.29 eV (26.6%) off, and the first misses. 49 more measured values have no calculated one. A measured peak's assignment to a bonding is itself often inferred, and some were measured on another shell, as Ga's and Ge's 3d. Of the shifts in the first two groups, O's 12 were 0.50 eV (32.1%) off; Si's 36 were 0.20 eV (10.8%) off. As a test of the frozen core, HSE06's shifts between gas molecules were set against all-electron ΔSCF in PySCF: O 1s was, on average over 15 shifts, 0.02 eV (1%) off; Si 2p was, on average over 5 shifts, 0.26 eV (12%) too large. In r²SCAN, a cell of twice the area moved six shifts in three clean stacks by up to 0.04 eV (4% of a shift of 1 eV), and a 4 × 4 mesh of k-points by up to 0.01. A shift between two layers includes this model's interface dipole. Its error can only be judged from the band offsets, which have the functional's own error too. Over this study's defects the size checks average 0.02, 0.03 and 0.07 eV at charges 0, ±1 and ±2 (about 9, 3 and 6% of the initial-state changes), though far-reaching forms have none. At ±3 and ±4, where few have one, the correction for the defect's images averages 0.4 eV (25%). No higher charge has one, so those are the least sure. ", "conventions": "A shift is positive where the binding energy is higher, and counts from a layer's mean line in the clean stack: O 1s from that of the amorphous SiO₂ and Si 2p from that of the Si. A mean line is that of the layer's regular inner atoms, with their mean initial state and the mean screening of up to three of them. A shift's initial-state part is that of the core's Kohn–Sham level in the ground state, and its final-state part is the rest, which comes from how the hole is screened. Each binding energy is calculated as a difference from the same line in a gas, and put on an absolute scale by the measured O 1s at 539.9 eV in H₂O (as given in Huang, J. Chem. Theory Comput., 20, 7990, 2024) and Si 2p at 107.3 eV in SiH₄ (as given in Ozaki, arXiv:1607.05544, 2016). A shift uses no measured value. The valence edge of Si is its bulk's, at the layer's middle in the clean stack, in each functional's own bands, and a crystal's includes spin–orbit coupling. Its distance from this cell's last filled level is our DFT code's, with r²SCAN's for PBEsol. A measurement from the Fermi level is higher by that level's height over the edge. An IAO charge is an atom's charge in our DFT code's intrinsic atomic orbitals, in HSE06, without the hole. Atoms keep their numbers in the clean stack. A depth counts from the plane that divides two layers, which an interface's own atoms can lie on either side of. Both interfaces are Si(001) under nitrided SiO₂. Added atoms follow the last. A change is an atom's binding energy with the defect, less its own in the clean stack. Places in Å count from the defect's centre, with z across the layers.", "mean_lines_of_the_clean_stack": [{"line": "Si 2p", "layer": "Si", "inner_atoms": 90, "of_which_a_hole_counts_in_the_mean": 1, "shift_eV": "the zero", "Si 2p binding energy from the valence edge of Si, eV": {"HSE06": 99.14, "r²SCAN": 99.28, "PBEsol": 99.6}, "standard_deviation_of_their_initial_state_shifts_in_PBEsol_eV": 0.07, "slope_of_the_layer's_initial_state_shifts_along_z_in_PBEsol_eV_per_nm": 0.01, "part of the line that is screening by the other layers, in the continuum model, eV": 0.02}, {"line": "Si 2p", "layer": "amorphous SiO₂", "inner_atoms": 15, "of_which_a_hole_counts_in_the_mean": 3, "shift_eV": {"HSE06": 4.03, "r²SCAN": 4.15, "PBEsol": 3.76}, "Si 2p binding energy from the valence edge of Si, eV": {"HSE06": 103.17, "r²SCAN": 103.43, "PBEsol": 103.36}, "standard_deviation_of_their_initial_state_shifts_in_PBEsol_eV": 0.15, "slope_of_the_layer's_initial_state_shifts_along_z_in_PBEsol_eV_per_nm": -0.05, "part of the line that is screening by the other layers, in the continuum model, eV": -0.24}, {"line": "O 1s", "layer": "amorphous SiO₂", "inner_atoms": 36, "of_which_a_hole_counts_in_the_mean": 3, "shift_eV": "the zero", "O 1s binding energy from the valence edge of Si, eV": {"HSE06": 532.2, "r²SCAN": 532.53, "PBEsol": 532.69}, "standard_deviation_of_their_initial_state_shifts_in_PBEsol_eV": 0.14, "slope_of_the_layer's_initial_state_shifts_along_z_in_PBEsol_eV_per_nm": -0.05, "part of the line that is screening by the other layers, in the continuum model, eV": -0.22}], "the_same_atoms_in_the_clean_stack": [{"atom": "Si124", "place": "1.3 Å into the Si from interface 1", "bonds_angstrom": {"H133": 1.486, "Si118": 2.341, "Si113": 2.353, "Si127": 2.392}, "iao_charge": 0.07, "Si 2p shift, eV": {"HSE06": 0.13, "r²SCAN": 0.15, "PBEsol": 0.09}, "parts_of_PBEsol's_shift_eV": {"initial_state": -0.15, "final_state": 0.24}}, {"atom": "O218", "place": "2.0 Å into the amorphous SiO₂ from interface 1", "bonds_angstrom": {"Si180": 1.627, "Si174": 1.632}, "bond_angles_degrees": [128], "iao_charge": -0.91, "O 1s shift, eV": {"HSE06": -0.17, "r²SCAN": -0.2, "PBEsol": -0.19}, "parts_of_PBEsol's_shift_eV": {"initial_state": 0.09, "final_state": -0.28}}], "with_the_defect": [{"charge": "0", "net_spin_moment_mu_B": 0, "Fermi levels at which our DFT code's HSE06 has it lowest of the charges that stayed at the defect, in eV over the valence edge of Si where that layer comes nearest, in a gap of 1.13 eV": [0.0, 1.13], "place": "0.1 Å into the Si from interface 1", "new_bonds_angstrom": {"Si124–O263": 1.63, "O263–H264": 0.96}, "atoms_with_a_hole": [{"atom": "O263", "which": "added", "place": "0.2 Å into the amorphous SiO₂ from interface 1", "bonds_angstrom": {"H264": 0.965, "Si124": 1.635}, "bond_angles_degrees": [125], "iao_charge": -0.83, "O 1s shift, eV": {"HSE06": -1.09, "r²SCAN": -1.11, "PBEsol": -1.13}, "parts_of_PBEsol's_shift_eV": {"initial_state": -0.39, "final_state": -0.74}}, {"atom": "Si124", "which": "bonded to the added O", "place": "1.3 Å into the Si from interface 1", "bonds_angstrom": {"O263": 1.635, "Si113": 2.348, "Si118": 2.36, "Si127": 2.413}, "iao_charge": 0.59, "Si 2p shift, eV": {"HSE06": 0.77, "r²SCAN": 0.79, "PBEsol": 0.68}, "parts_of_PBEsol's_shift_eV": {"initial_state": 0.32, "final_state": 0.36}, "change_eV": {"HSE06": 0.64, "r²SCAN": 0.64, "PBEsol": 0.59}, "parts_of_PBEsol's_change_eV": {"initial_state": 0.47, "final_state": 0.12}}, {"atom": "O218", "which": "2.8 Å from the defect's centre", "place": "1.9 Å into the amorphous SiO₂ from interface 1", "bonds_angstrom": {"Si180": 1.642, "Si174": 1.648}, "bond_angles_degrees": [127], "iao_charge": -0.91, "O 1s shift, eV": {"HSE06": 0.15, "r²SCAN": 0.13, "PBEsol": 0.15}, "parts_of_PBEsol's_shift_eV": {"initial_state": 0.5, "final_state": -0.35}, "change_eV": {"HSE06": 0.32, "r²SCAN": 0.33, "PBEsol": 0.33}, "parts_of_PBEsol's_change_eV": {"initial_state": 0.41, "final_state": -0.08}}], "near_atoms_angstrom": {"O263": [-0.35, 0.06, 0.27], "H264": [0.23, 0.48, 0.91], "Si124": [0.12, -0.54, -1.18], "O218": [1.35, 1.45, 2.03], "Si118": [1.81, 0.54, -2.43], "O228": [2.63, -0.72, 1.45], "Si113": [-1.83, -0.61, -2.48], "Si127": [1.04, -2.77, -1.13], "Si174": [2.85, 0.87, 1.68], "N138": [1.62, -3.19, 0.53], "O234": [-1.34, 3.35, 0.39], "O212": [-3.26, -1.86, 0.16], "O240": [3.49, 1.38, 0.28], "Si123": [-3.71, -0.92, -1.1], "Si129": [3.79, 0.58, -1.16], "Si180": [0.98, 2.9, 2.72], "O255": [-0.62, 3.08, 2.83], "O223": [1.59, 4.0, 1.73], "Si103": [-1.31, -2.46, -3.8], "Si116": [-0.61, -4.12, -2.27], "Si108": [2.36, -1.16, -3.95]}, "PBEsol's initial-state changes of the near atoms' lines, with no hole, eV": {"Si124 2p": 0.47, "O218 1s": 0.41, "Si118 2p": -0.04, "O228 1s": 0.12, "Si113 2p": -0.13, "Si127 2p": -0.09, "Si174 2p": 0.15, "N138 1s": 0.0, "O234 1s": -0.01, "O212 1s": -0.06, "O240 1s": 0.07, "Si123 2p": -0.03, "Si129 2p": 0.02, "Si180 2p": 0.18, "O255 1s": 0.1, "O223 1s": 0.09, "Si103 2p": -0.03, "Si116 2p": -0.02, "Si108 2p": 0.04}}], "agreement_of_the_functionals_on_the_changes": {"margin": 0.1, "all methods": {"on_each_atom's_sign": {"agree": 2, "disagree": 0}, "on_each_pair's_order": {"agree": 1, "disagree": 0}}, "r²SCAN against HSE06": {"on_each_atom's_sign": {"agree": 2, "disagree": 0}, "on_each_pair's_order": {"agree": 1, "disagree": 0}, "mean_difference": 0.005, "mean_absolute_difference_as_percent_of_the_mean_size": 1.0, "mean_absolute_difference_in_changes_between_atoms_as_percent_of_their_mean_size": 3.1}, "PBEsol against HSE06": {"on_each_atom's_sign": {"agree": 2, "disagree": 0}, "on_each_pair's_order": {"agree": 1, "disagree": 0}, "mean_difference": -0.02, "mean_absolute_difference_as_percent_of_the_mean_size": 6.3, "mean_absolute_difference_in_changes_between_atoms_as_percent_of_their_mean_size": 18.8}}, "median minutes for one hole on 32 CPUs, with each functional starting from the last one's orbitals": {"PBEsol": 4.2, "r²SCAN": 5.5, "HSE06": 23.0}, "run_times": ["single points of the ground state in VASP, in PBEsol, then r²SCAN, then HSE06, 2 runs (262 to 263 atoms): 2,566 to 2,719 s each on 32 vCPUs (AMD EPYC).", "single points with a core hole in VASP, in PBEsol, then r²SCAN, then HSE06, 12 runs (262 to 263 atoms): 1,184 to 2,740 s each on 32 vCPUs (AMD EPYC, Intel Xeon)."]}